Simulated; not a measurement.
{"material": "Ni(111) on TiO₂(001) (anatase structure)", "family": "metal films on oxides and halides", "design": {"metal": "Ni(111)", "substrate": "anatase(001)"}, "interface": "Ni(111) on TiO₂(001) (anatase structure)", "metal_structure": "fcc", "model": "A clean film on a clean face, at 0 K. It is strained to a common cell with at least six of its atoms to a layer, and never to a smaller one or a multiple of that, even where the two lattices match, so it usually meets the face at many different sites. The work of adhesion is the work to part them, or twice the metal's surface energy if that is less. The contact angle follows from it by the Young–Dupré equation.", "method": "r²SCAN+rVV10 with PAW at 450 eV, in the DFT code. The learned potential PET-MAD searched for the face's reconstruction and the film's placing, and DFT relaxed the lowest that it found, with the ceramic's lower half held and the film's outer layers rigid. There is no dipole correction. Each material's crystal and surface energy, and an insulator's band edges, were calculated once beforehand, and aren't among this design's timed runs.", "check_against_measurements": {"summary": "The work of adhesion was compared with published wetting, mostly read at second hand (Harding 1970, Ogino 1973, Li 1992, Gladkikh 2015, and others). Nearly all is of liquid drops, whose works were divided by 0.78, the median ratio of the liquids' measured tensions to the calculated surface energies. On 46 pairs, changes were 0.73 J/m² off, against 0.84 for predicting none, but changes of substrate alone were no better than predicting none, and Fe, Co and Ni on silica came out about 1 J/m² too low. So the least change is supported only for a change of metal. A single contact angle, fitted to all pairs, does better, at 0.60. Pairs that reacted in the laboratory were left out, though some are allowed here, such as Ti on MgO. The angle was not scored, and the height and the barrier are unchecked. Three pairs that were found later, on Y₂O₃ and BaTiO₃, were missed by 0.4 to 0.6 J/m², and leave those figures nearly as they are. Only 16 of the listed crystals were compared, so the rest are unchecked, as are films of Sb, Bi and compounds.", "properties": {"work of adhesion": {"bar": "missed, with an error in a change of 0.73 J/m² where at most 0.45 was allowed, and 73% of signs right where 80% were needed", "least_change_taken_as_resolved": "0.8 J/m²"}}, "failed": {"a work of adhesion's change between two substrates": "an error in a change of 0.68 J/m², against a bar of 0.45 and 0.60 for predicting no change"}}, "warnings": ["A barrier below about 1 eV may be no barrier at all, since r²SCAN's Fermi level stops near its own conduction edge, which lies up to 0.8 eV below HSE06's.", "The pair was screened for reactions by a potential with no spin, which can miss this metal's.", "There is no Hubbard U, and no spin unless the metal is a magnet, so electrons that pass to the oxide's cations are poorly described."], "work_of_adhesion_J_per_m2": 1.53, "work_to_part_J_per_m2": 1.53, "work_to_part_before_sides_relax_J_per_m2": 1.86, "work_to_part_by_PET_MAD_J_per_m2": 1.31, "given_back_as_sides_relax_J_per_m2": {"film": 0.13, "ceramic": 0.2}, "contact_angle_degrees": 112, "metal_surface_energy_J_per_m2": 2.47, "ceramic_surface_energy_mean_of_both_faces_J_per_m2": 1.35, "first_layer_above_highest_ceramic_atom_angstrom": 1.71, "first_layer_to_nearest_ceramic_atom": {"Ni–O": {"least_angstrom": 1.92, "mean_angstrom": 2.41, "film_atoms": 17, "film_atoms_near_the_least": 8, "near_means_within_angstrom": 0.35}, "Ni–Ti": {"least_angstrom": 2.49, "mean_angstrom": 2.85, "film_atoms": 17, "film_atoms_near_the_least": 10, "near_means_within_angstrom": 0.35}}, "in_the_top_angstrom_of_a_cell_of_the_bare_face": "2 O and 1 Ti", "area_angstrom2": 85.5, "film_principal_strains": [0.0139, -0.0463], "angle_as_laid_between_film_shortest_in_plane_bond_and_face_shortest_repeat_degrees": 10.3, "k_mesh": [3, 3, 1], "electron_barrier_with_HSE06_edges_eV": 0.43, "ceramic_HSE06_gap_on_its_mesh_eV": 3.67, "barrier_range_over_the_middle_atoms_eV": 0.28, "barrier_definition": "The bulk's HSE06 conduction edge, lined up on the electrostatic potential at the slab's middle atoms, less the slab's r²SCAN+rVV10 Fermi level. The range is the span of those atoms' line-ups. That span is between single sites of a thin, relaxed slab, and isn't the mean's error. In 173 test designs the innermost atoms alone moved the mean by at most about 0.25 eV.", "bulk_HSE06_and_r2SCAN_edges_seconds_on_16_CPUs": 140, "structure_relaxed_by_PET_MAD": {"cell_angstrom": [[3.776, 7.551, 0.0], [-7.551, 7.551, 0.0], [0.0, 0.0, 27.06]], "elements": ["O", "O", "O", "O", "O", "O", "Ti", "Ti", "Ti", "Ti", "Ti", "Ti", "O", "O", "O", "O", "O", "O", "O", "O", "O", "O", "O", "O", "Ti", "Ti", "Ti", "Ti", "Ti", "Ti", "O", "O", "O", "O", "O", "O", "O", "O", "O", "O", "O", "O", "Ti", "Ti", "Ti", "Ti", "Ti", "Ti", "O", "O", "O", "O", "O", "O", "O", "O", "O", "O", "O", "O", "Ti", "Ti", "Ti", "Ti", "Ti", "Ti", "O", "O", "O", "O", "O", "O", "Ni", "Ni", "Ni", "Ni", "Ni", "Ni", "Ni", "Ni", "Ni", "Ni", "Ni", "Ni", "Ni", "Ni", "Ni", "Ni", "Ni", "Ni", "Ni", "Ni", "Ni", "Ni", "Ni", "Ni", "Ni", "Ni", "Ni", "Ni", "Ni", "Ni", "Ni", "Ni", "Ni", "Ni", "Ni", "Ni", "Ni", "Ni", "Ni", "Ni", "Ni", "Ni", "Ni", "Ni", "Ni", "Ni", "Ni", "Ni", "Ni", "Ni", "Ni", "Ni", "Ni", "Ni", "Ni", "Ni", "Ni", "Ni", "Ni", "Ni", "Ni", "Ni", "Ni", "Ni", "Ni", "Ni", "Ni", "Ni"], "positions_angstrom": [[-3.775, 5.462, 5.5], [-3.775, 9.238, 5.5], [-3.775, 13.013, 5.5], [0.001, 1.686, 5.5], [0.001, 5.462, 5.5], [0.001, 9.238, 5.5], [-3.775, 3.813, 6.056], [-3.775, 7.588, 6.056], [-3.775, 11.364, 6.056], [0.001, 0.037, 6.056], [0.001, 3.813, 6.056], [0.001, 7.588, 6.056], [-1.887, 3.582, 6.418], [-1.887, 7.357, 6.418], [-1.887, 11.133, 6.418], [-5.663, 7.357, 6.418], [-5.663, 11.133, 6.418], [1.888, 7.357, 6.418], [-3.775, 3.867, 7.98], [-3.775, 7.643, 7.98], [-3.775, 11.419, 7.98], [0.0, 0.092, 7.98], [0.0, 3.867, 7.98], [0.0, 7.643, 7.98], [-1.887, 3.743, 8.373], [-1.887, 7.518, 8.373], [-1.887, 11.294, 8.373], [-5.662, 7.518, 8.373], [-5.662, 11.294, 8.373], [1.889, 7.518, 8.373], [-1.888, 5.664, 8.784], [-1.888, 9.439, 8.784], [-5.664, 5.664, 8.784], [-5.664, 9.439, 8.784], [1.888, 5.664, 8.784], [-1.888, 1.888, 8.784], [-1.89, 3.768, 10.374], [-1.928, 7.543, 10.369], [-1.907, 11.315, 10.37], [-5.667, 7.543, 10.379], [1.886, 3.772, 10.374], [1.91, 7.546, 10.367], [-1.899, 5.653, 10.752], [-1.912, 9.429, 10.752], [-1.903, 13.202, 10.765], [-5.659, 9.429, 10.766], [1.9, 5.652, 10.752], [1.89, 9.426, 10.754], [-3.792, 5.625, 11.185], [-3.786, 9.445, 11.202], [-3.777, 13.205, 11.203], [0.004, 1.905, 11.184], [0.004, 5.698, 11.159], [-0.016, 9.409, 11.165], [-1.887, 5.659, 12.715], [-1.902, 9.402, 12.746], [-1.901, 13.164, 12.753], [-5.659, 9.426, 12.752], [1.89, 5.67, 12.745], [1.876, 9.393, 12.717], [-3.776, 5.6, 13.155], [-3.778, 9.36, 13.205], [-3.789, 13.241, 13.205], [-0.013, 1.904, 13.153], [-0.003, 5.656, 13.126], [-0.013, 9.413, 13.133], [0.02, 11.247, 13.612], [-3.732, 7.49, 13.595], [-3.786, 11.3, 13.85], [-3.815, 15.114, 13.596], [-0.017, 3.815, 13.544], [-0.018, 7.542, 13.863], [-4.294, 15.49, 15.379], [-5.229, 17.724, 15.573], [1.449, 12.452, 15.576], [-0.109, 10.705, 15.413], [-1.026, 12.891, 15.617], [-1.887, 15.088, 15.605], [-2.766, 17.294, 15.634], [-3.665, 19.453, 15.37], [-4.551, 21.762, 15.461], [0.513, 14.685, 15.388], [-0.35, 16.866, 15.698], [-1.189, 19.07, 15.404], [-5.873, 13.72, 15.595], [-6.756, 15.94, 15.45], [2.082, 16.462, 15.598], [-2.594, 11.117, 15.402], [-3.436, 13.319, 15.698], [-4.583, 14.103, 17.591], [-5.449, 16.304, 17.471], [-6.344, 18.551, 17.55], [-0.317, 9.221, 17.515], [-1.239, 11.414, 17.498], [-2.108, 13.653, 17.618], [-3.028, 15.87, 17.556], [-3.914, 18.106, 17.567], [-4.756, 20.33, 17.502], [0.334, 13.217, 17.551], [-0.552, 15.419, 17.576], [-1.465, 17.658, 17.607], [-2.336, 19.848, 17.487], [-7.008, 14.544, 17.563], [1.876, 14.98, 17.51], [1.012, 17.21, 17.591], [-3.677, 11.859, 17.56], [-4.782, 12.691, 19.558], [-5.671, 14.912, 19.558], [-6.559, 17.133, 19.558], [-0.562, 7.805, 19.558], [-1.451, 10.026, 19.558], [-2.339, 12.247, 19.558], [-3.228, 14.468, 19.558], [-4.116, 16.689, 19.558], [-5.004, 18.91, 19.558], [0.104, 11.803, 19.558], [-0.784, 14.024, 19.558], [-1.673, 16.244, 19.558], [-2.561, 18.466, 19.558], [-3.45, 20.686, 19.558], [1.659, 13.579, 19.558], [0.77, 15.8, 19.558], [-0.118, 18.021, 19.558], [-4.338, 15.356, 21.56], [-5.226, 17.577, 21.56], [1.437, 12.247, 21.56], [-0.118, 10.47, 21.56], [-1.006, 12.691, 21.56], [-1.895, 14.912, 21.56], [-2.783, 17.133, 21.56], [-3.672, 19.354, 21.56], [-4.56, 21.575, 21.56], [0.548, 14.468, 21.56], [-0.34, 16.689, 21.56], [-1.229, 18.91, 21.56], [-5.893, 13.579, 21.56], [-6.781, 15.8, 21.56], [2.103, 16.244, 21.56], [-2.561, 10.914, 21.56], [-3.45, 13.135, 21.56]]}, "structure_relaxed_by_DFT": {"cell_angstrom": [[3.776, 7.551, 0.0], [-7.551, 7.551, 0.0], [0.0, 0.0, 27.06]], "elements": ["O", "O", "O", "O", "O", "O", "Ti", "Ti", "Ti", "Ti", "Ti", "Ti", "O", "O", "O", "O", "O", "O", "O", "O", "O", "O", "O", "O", "Ti", "Ti", "Ti", "Ti", "Ti", "Ti", "O", "O", "O", "O", "O", "O", "O", "O", "O", "O", "O", "O", "Ti", "Ti", "Ti", "Ti", "Ti", "Ti", "O", "O", "O", "O", "O", "O", "O", "O", "O", "O", "O", "O", "Ti", "Ti", "Ti", "Ti", "Ti", "Ti", "O", "O", "O", "O", "O", "O", "Ni", "Ni", "Ni", "Ni", "Ni", "Ni", "Ni", "Ni", "Ni", "Ni", "Ni", "Ni", "Ni", "Ni", "Ni", "Ni", "Ni", "Ni", "Ni", "Ni", "Ni", "Ni", "Ni", "Ni", "Ni", "Ni", "Ni", "Ni", "Ni", "Ni", "Ni", "Ni", "Ni", "Ni", "Ni", "Ni", "Ni", "Ni", "Ni", "Ni", "Ni", "Ni", "Ni", "Ni", "Ni", "Ni", "Ni", "Ni", "Ni", "Ni", "Ni", "Ni", "Ni", "Ni", "Ni", "Ni", "Ni", "Ni", "Ni", "Ni", "Ni", "Ni", "Ni", "Ni", "Ni", "Ni", "Ni", "Ni"], "positions_angstrom": [[-3.775, 5.462, 5.5], [-3.775, 9.238, 5.5], [-3.775, 13.013, 5.5], [0.001, 1.686, 5.5], [0.001, 5.462, 5.5], [0.001, 9.238, 5.5], [-3.775, 3.813, 6.056], [-3.775, 7.588, 6.056], [-3.775, 11.364, 6.056], [0.001, 0.037, 6.056], [0.001, 3.813, 6.056], [0.001, 7.588, 6.056], [-1.887, 3.582, 6.418], [-1.887, 7.357, 6.418], [-1.887, 11.133, 6.418], [-5.663, 7.357, 6.418], [-5.663, 11.133, 6.418], [1.888, 7.357, 6.418], [-3.775, 3.867, 7.98], [-3.775, 7.643, 7.98], [-3.775, 11.419, 7.98], [0.0, 0.092, 7.98], [0.0, 3.867, 7.98], [0.0, 7.643, 7.98], [-1.887, 3.743, 8.373], [-1.887, 7.518, 8.373], [-1.887, 11.294, 8.373], [-5.662, 7.518, 8.373], [-5.662, 11.294, 8.373], [1.889, 7.518, 8.373], [-1.888, 5.664, 8.784], [-1.888, 9.439, 8.784], [-5.664, 5.664, 8.784], [-5.664, 9.439, 8.784], [1.888, 5.664, 8.784], [-1.888, 1.888, 8.784], [-1.891, 3.767, 10.363], [-1.921, 7.541, 10.361], [-1.908, 11.314, 10.362], [-5.668, 7.542, 10.367], [1.888, 3.772, 10.365], [1.903, 7.545, 10.36], [-1.908, 5.659, 10.764], [-1.929, 9.434, 10.766], [-1.919, 13.209, 10.771], [-5.649, 9.437, 10.77], [1.912, 5.661, 10.767], [1.889, 9.435, 10.764], [-3.795, 5.625, 11.177], [-3.782, 9.44, 11.198], [-3.784, 13.205, 11.197], [0.003, 1.904, 11.176], [0.002, 5.689, 11.169], [-0.018, 9.413, 11.169], [-1.896, 5.622, 12.718], [-1.907, 9.363, 12.754], [-1.909, 13.151, 12.738], [-5.656, 9.414, 12.738], [1.892, 5.668, 12.756], [1.878, 9.394, 12.717], [-3.792, 5.58, 13.14], [-3.786, 9.344, 13.231], [-3.78, 13.227, 13.234], [0.001, 1.892, 13.135], [-0.006, 5.636, 13.11], [-0.012, 9.397, 13.112], [0.003, 11.217, 13.616], [-3.748, 7.444, 13.586], [-3.783, 11.282, 13.784], [-3.809, 15.13, 13.586], [-0.018, 3.806, 13.572], [-0.02, 7.519, 13.832], [-4.304, 15.471, 15.412], [-5.232, 17.696, 15.608], [1.44, 12.418, 15.609], [-0.129, 10.659, 15.454], [-1.03, 12.856, 15.659], [-1.894, 15.054, 15.595], [-2.769, 17.265, 15.666], [-3.664, 19.44, 15.425], [-4.556, 21.735, 15.497], [0.506, 14.638, 15.414], [-0.354, 16.831, 15.707], [-1.186, 19.029, 15.406], [-5.869, 13.681, 15.607], [-6.766, 15.909, 15.479], [2.067, 16.428, 15.617], [-2.602, 11.083, 15.406], [-3.44, 13.294, 15.701], [-4.577, 14.107, 17.61], [-5.452, 16.319, 17.508], [-6.338, 18.549, 17.588], [-0.33, 9.22, 17.535], [-1.24, 11.427, 17.547], [-2.113, 13.661, 17.634], [-3.014, 15.875, 17.58], [-3.902, 18.101, 17.602], [-4.77, 20.328, 17.53], [0.331, 13.216, 17.578], [-0.556, 15.426, 17.602], [-1.456, 17.667, 17.625], [-2.331, 19.862, 17.506], [-6.994, 14.539, 17.59], [1.878, 14.992, 17.546], [1.008, 17.215, 17.609], [-3.671, 11.865, 17.582], [-4.777, 12.718, 19.595], [-5.666, 14.939, 19.595], [-6.554, 17.16, 19.595], [-0.557, 7.832, 19.595], [-1.446, 10.053, 19.595], [-2.334, 12.274, 19.595], [-3.222, 14.495, 19.595], [-4.111, 16.716, 19.595], [-4.999, 18.937, 19.595], [0.109, 11.83, 19.595], [-0.779, 14.051, 19.595], [-1.668, 16.272, 19.595], [-2.556, 18.493, 19.595], [-3.445, 20.714, 19.595], [1.664, 13.607, 19.595], [0.775, 15.828, 19.595], [-0.113, 18.049, 19.595], [-4.333, 15.383, 21.596], [-5.221, 17.604, 21.596], [1.442, 12.274, 21.596], [-0.113, 10.497, 21.596], [-1.002, 12.718, 21.596], [-1.89, 14.939, 21.596], [-2.778, 17.16, 21.596], [-3.667, 19.381, 21.596], [-4.555, 21.602, 21.596], [0.553, 14.495, 21.596], [-0.335, 16.716, 21.596], [-1.224, 18.937, 21.596], [-5.888, 13.607, 21.596], [-6.776, 15.828, 21.596], [2.108, 16.272, 21.596], [-2.556, 10.942, 21.596], [-3.445, 13.162, 21.596]]}, "run_times": ["search of a film's placings with PET-MAD (140 atoms): 131 s on 16 vCPUs (Intel Xeon).", "r²SCAN+rVV10 relaxation of a slab (140 atoms): 561 s on 60 vCPUs (AMD EPYC).", "r²SCAN+rVV10 relaxation of a slab, 4 runs (68 to 72 atoms): 24 to 498 s each on 16 vCPUs (AMD EPYC).", "r²SCAN+rVV10 levels of a slab (140 atoms): 165 s on 60 vCPUs (AMD EPYC)."]}